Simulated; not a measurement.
{"formula": "NbO(N2H6)F5·H2O", "space_group": "Pnma", "property": "orbital make-up of the electronic states", "method": {"name": "r²SCAN+rVV10, with Löwdin's projections of the states", "program": "our DFT code", "known_error": "In our tests on 61 crystals, our DFT code and VASP agreed within 0.05 eV on a centre and 1 point on a share nine times in ten, but another choice of orbitals often changes a share by 10 to 60% of itself, and typically moves a centre by 0.1 eV, or by 0.3 for an early metal's d and 0.7 for a metal's p."}, "notes": ["Our DFT code projects the states on free atoms' orbitals, made orthogonal by Löwdin's method, and our own script averages over energy, so counts and shares are approximate.", "A shell's centre is the mean energy of the middle 80% of its filled states, over all its element's atoms, and its marks are the means around their 10% and 90% points. Its count includes its share of the bonds, so a formally empty shell has one too.", "What a shell has below the lowest energy that is counted, as in the 2s bands of N, O and F, is left out, so its count can be short.", "Energies are from the valence-band top, and states are counted down to −12 eV. A shell may have gaps between its marks, so its centre is a mean and needn't be a level. Weight in a distant band can pull a mark far out, and the centre too.", "The shares of the highest filled and the lowest empty state are means over any states that are degenerate with them. Those within 0.3 eV can differ, since a flatter band nearby can outweigh that state.", "The rest of the states lies in shells that aren't named, such as most elements' outer s, or in no orbital, as between the atoms. Most metals' empty p shells aren't projected on, so their neighbours' counts and shares take in part of that weight.", "The remaining notes are on the crystal's structure and ground state.", "In a wide-gap oxide of Ti, V, Nb, Ta, Mo or W, the gap in r²SCAN+rVV10 is typically 0 to 15% below the measured edge of absorption, by our tests."], "structure": {"cell": {"a": 9.204, "b": 8.811, "c": 7.504}, "sites": [["N", "8d", 0.0465, 0.0244, 0.0711], ["H", "4c", 0.2714, 0.25, 0.8563], ["H", "4c", 0.3166, 0.25, 0.0586], ["H", "8d", 0.0152, 0.5786, 0.8326], ["H", "8d", 0.0957, 0.5714, 0.1251], ["H", "8d", 0.1258, 0.1004, 0.0221], ["Nb", "4c", 0.1334, 0.25, 0.4737], ["O", "4c", 0.232, 0.25, 0.9777], ["O", "4c", 0.4825, 0.25, 0.1711], ["F", "4c", 0.3323, 0.25, 0.6374], ["F", "8d", 0.073, 0.1, 0.6437], ["F", "8d", 0.2419, 0.0936, 0.3492]], "relaxed_in": "r²SCAN+rVV10", "starting_structure": "a calculated one from the Materials Project"}, "values": {"filled_shells": {"N 2p": {"electrons_per_atom": 3.7, "centre_eV": -6.59, "lower_mark_eV": -8.2, "upper_mark_eV": -2.8}, "H 1s": {"electrons_per_atom": 0.4, "centre_eV": -6.2, "lower_mark_eV": -8.1, "upper_mark_eV": -3.9}, "Nb 4d": {"electrons_per_atom": 2.3, "centre_eV": -2.99, "lower_mark_eV": -4.0, "upper_mark_eV": -0.6}, "O 2p": {"electrons_per_atom": 4.9, "centre_eV": -1.55, "lower_mark_eV": -5.9, "upper_mark_eV": -0.1}, "F 2p": {"electrons_per_atom": 5.6, "centre_eV": -2.05, "lower_mark_eV": -3.6, "upper_mark_eV": -0.9}}, "shares_within_0.3_eV_of_the_valence_band_top_percent": {"O 2p": 68, "F 2p": 22, "Nb 4d": 5, "N 2p": 3, "the rest": 1}, "shares_within_0.3_eV_of_the_conduction_band_bottom_percent": {"Nb 4d": 74, "F 2p": 21, "H 1s": 1, "the rest": 4}, "shares_of_the_highest_filled_state_percent": {"O 2p": 70, "F 2p": 17, "N 2p": 7, "Nb 4d": 5, "the rest": 1}, "shares_of_the_lowest_empty_state_percent": {"Nb 4d": 74, "F 2p": 20, "H 1s": 1, "the rest": 5}}, "ground_state": {"method": "r²SCAN+rVV10", "program": "our DFT code", "energy_above_hull_meV_per_atom": 68, "magnetic_order": "none"}, "run_times": {"this_property": ["Our DFT code, r²SCAN+rVV10 single point with density of states (72 atoms, 36 k-points, 336-point k-mesh for the density of states): 2.5 min on 16 vCPUs (Intel Xeon)."]}}